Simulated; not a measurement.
{"formula": "NaYbP2S6", "space_group": "P-1", "property": "relaxed structure and ground state", "method": {"name": "rev-vdW-DF2", "program": "VASP 6.6.1", "in_general": "The crystal is relaxed with density functional theory in VASP, a plane-wave PAW code, using rev-vdW-DF2, a nonlocal van der Waals functional, with spin. DFT starts from a learned potential's guess (PET-MAD or PET-OMat) where that lies near the starting structure, and from the starting structure too where the guess goes far. A few collinear magnetic orders are tried wherever a moment survives, and the relaxation keeps the starting symmetry unless such an order lowers it. All this is at 0 K, for perfectly ordered crystals, without zero-point energy, spin–orbit coupling or a Hubbard U. VASP gives the energies, forces and stresses, and our own optimiser moves the atoms and the cell, with the stress corrected for the finite cutoff.", "caveats": ["The ground state's runs didn't search the filling of the open d or f shell, so a state of lower energy, perhaps with a gap, may have been missed."]}, "notes": ["Yb's 4f electrons are in the valence. Functionals often place such levels poorly, and we haven't tested rev-vdW-DF2 on them."], "caution": "Some of these results are doubtful; see the notes after them.", "values": {"volume_Å3_per_atom": 22.12, "density_g_per_cm3": 3.38, "formation_energy_eV_per_atom": -0.846, "band_gap_eV": 0.0, "magnetic_order": "ferromagnetic", "net_spin_moment_μB_per_formula_unit": 0.94, "largest_atomic_spin_moment_μB": 0.52}, "structure": {"cell": {"a": 6.865, "b": 7.107, "c": 9.086, "alpha": 87.61, "beta": 87.26, "gamma": 88.89}, "sites": [["Na", "2i", 0.0352, 0.1009, 0.2267], ["Yb", "2i", 0.4825, 0.6184, 0.2453], ["P", "2i", 0.1516, 0.5364, 0.5324], ["P", "2i", 0.4337, 0.8882, 0.9349], ["S", "2i", 0.1404, 0.5311, 0.7563], ["S", "2i", 0.2002, 0.7919, 0.0622], ["S", "2i", 0.2046, 0.7927, 0.434], ["S", "2i", 0.3338, 0.3319, 0.4499], ["S", "2i", 0.3518, 0.3171, 0.0639], ["S", "2i", 0.3716, 0.0139, 0.7378]], "relaxed_in": "rev-vdW-DF2", "starting_structure": "a measured one from the Crystallography Open Database", "before_relaxation": {"space_group": "P-1", "cell": {"a": 6.824, "b": 7.037, "c": 9.107, "alpha": 87.17, "beta": 87.62, "gamma": 88.3}, "sites": [["Na", "2i", 0.0317, 0.1023, 0.2323], ["Yb", "2i", 0.4727, 0.6186, 0.2441], ["P", "2i", 0.15, 0.536, 0.5269], ["P", "2i", 0.4341, 0.8913, 0.9355], ["S", "2i", 0.153, 0.5268, 0.7489], ["S", "2i", 0.2023, 0.7959, 0.059], ["S", "2i", 0.2029, 0.7916, 0.4293], ["S", "2i", 0.3329, 0.3335, 0.4425], ["S", "2i", 0.3536, 0.3193, 0.0595], ["S", "2i", 0.3762, 0.0191, 0.7402]]}}, "measured": ["Measured at an unlisted temperature: a = 6.824 Å, b = 7.037 Å, c = 9.107 Å, α = 87.17°, β = 87.62° and γ = 88.30° (Goh et al., Journal of Solid State Chemistry 160, 195, 2001; COD 1526108). The relaxed volume is 1.4% larger. In the measured cell, the relaxed fractional coordinates put every atom within 0.12 Å of its measured place."], "notes_on_the_results": {"notes": ["Relaxed NaYbP₂S₆: space group P-1, 20 atoms in the primitive cell, 22.12 Å³ per atom, 3.38 g/cm³", "Neighbours: Na has 8 S at 2.87 to 3.53 Å [1 more S at 4.16 Å]. Yb has 8 S at 2.78 to 3.13 Å. P1 and P2 have 3 S at 2.03 to 2.05 Å and 1 P at 2.25 to 2.26 Å. S1 and S6 have 1 P at 2.03 Å, 1 Yb at 2.78 to 2.83 Å and 1 Na at 2.87 to 2.92 Å. S2 has 1 P at 2.04 Å, 1 Yb at 2.84 Å and 2 Na at 2.89 and 3.21 Å. S3 has 1 P at 2.03 Å, 1 Yb at 2.81 Å and 2 Na at 3.08 and 3.53 Å. S4 has 1 P at 2.04 Å, 2 Yb at 2.87 and 3.13 Å and 1 Na at 3.44 Å. S5 has 1 P at 2.05 Å, 2 Yb at 2.94 and 3.00 Å and 1 Na at 2.98 Å. The shortest Yb–P distance is 3.37 Å and Na–P 3.60 Å.", "DFT ends in this structure both from the starting structure and from a learned potential's guess.", "Formation energy: −0.846 eV per atom, from bcc Na (space group Im-3m), fcc Yb (space group Fm-3m), black P (space group Cmce; measured enthalpies usually start from red P or else from white P, which lies higher) and orthorhombic S₈ (space group Fddd).", "Magnetism: undecided, since the lowest states are too close to rank with confidence. One has opposed spins and no net moment, and the results here are for another, which is ferromagnetic, with a net moment of 0.94 μB per formula unit (μ₀M = 0.049 T). The moments within atomic spheres, whose radii are about 0.4 of each atom's shortest bond and so grow with it, are Yb 0.52, S1 0.03, S2 0.03, S3 0.07, S4 0.03 μB.", "This is the lowest state found from 17 collinear starts (one more did not converge). On the structure relaxed from parallel spins, rougher runs with fewer k-points give the states these energies in meV per Yb, by the share of Yb–Yb pairs that are opposed: parallel, 0; none at 4.82 Å, none at 4.87 Å and 2/3 at 6.87 Å, +2.7; none at 4.82 Å, none at 4.87 Å and 1/3 at 6.87 Å, +3.7; all at 4.82 Å, none at 4.87 Å and none at 6.87 Å, +5.9. With each relaxed and with the full k-points, the best other state lies 2.9 meV per Yb higher. The list leaves out further states, from +6.4 up.", "Band gap (rev-vdW-DF2): none, so it is a metal. The density of states at the Fermi level, averaged over about 0.1 eV, is 1.09 per eV per atom. Its spin polarisation is 80%, in favour of the minority spin. It is on the verge of being a half-metal, and isn't counted as one: the majority spin has a gap of 2.65 eV, with the Fermi level within 0.05 eV of its lower edge."]}, "run_times": {"this_calculation": ["VASP, rev-vdW-DF2 single point, 22 runs: from 2.4 min (20 atoms, 12 k-points, spin-polarised, light settings) to 5.1 h (40 atoms, 32 k-points, spin-polarised, light settings) on 32 vCPUs, summing to 34 h.", "The learned potential PET-OMat, finite-difference Hessian to precondition DFT's relaxation, 3 runs: from 14 s to 15 s (both of those: 20 atoms) on 4 vCPUs (AMD EPYC), summing to 43 s.", "VASP, rev-vdW-DF2 relaxation, 3 runs (spin-polarised): from 27 min (20 atoms, 24 k-points, 6 steps) to 6.3 h (40 atoms, 30 k-points, 5 steps) on 32 vCPUs, summing to 12 h.", "VASP, rev-vdW-DF2 single point, unfinished (80 atoms, 18 k-points, spin-polarised, light settings): 10 h on 32 vCPUs (AMD EPYC).", "VASP, rev-vdW-DF2 single point with band energies, 2 runs (20 atoms, 108 k-points, bands at 199 k-points, spin-polarised): 48 to 54 min each on 32 vCPUs.", "Together these used 1852 vCPU-hours."]}}